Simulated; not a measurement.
{"formula": "C16H16N2O2S2", "space_group": "C2/c", "property": "orbital make-up of the electronic states", "method": {"name": "r²SCAN+rVV10, with Löwdin's projections of the states", "program": "our DFT code", "known_error": "In our tests on 61 crystals, our DFT code and VASP agreed within 0.05 eV on a centre and 1 point on a share nine times in ten, but another choice of orbitals often changes a share by 10 to 60% of itself, and typically moves a centre by 0.1 eV, or by 0.3 for an early metal's d and 0.7 for a metal's p."}, "notes": ["Our DFT code projects the states on free atoms' orbitals, made orthogonal by Löwdin's method, and our own script averages over energy, so counts and shares are approximate.", "A shell's centre is the mean energy of the middle 80% of its filled states, over all its element's atoms, and its marks are the means around their 10% and 90% points. Its count includes its share of the bonds, so a formally empty shell has one too.", "Energies are from the valence-band top, and states are counted down to −12 eV. A shell may have gaps between its marks, so its centre is a mean and needn't be a level. Weight in a distant band can pull a mark far out, and the centre too.", "The shares of the highest filled and the lowest empty state are means over any states that are degenerate with them. Those within 0.3 eV can differ, since a flatter band nearby can outweigh that state.", "The rest of the states lies in shells that aren't named, such as most elements' outer s, or in no orbital, as between the atoms.", "The remaining notes are on the crystal's structure and ground state.", "In a crystal of molecules, the gap in r²SCAN+rVV10 was typically 35 to 45% narrower than by G₀W₀ in our tests."], "caution": "Some of these results are doubtful; see the notes after them.", "values": {"filled_shells": {"C 2p": {"electrons_per_atom": 2.8, "centre_eV": -4.56, "lower_mark_eV": -9.0, "upper_mark_eV": -0.9}, "H 1s": {"electrons_per_atom": 0.7, "centre_eV": -5.25, "lower_mark_eV": -9.3, "upper_mark_eV": -2.7}, "O 2p": {"electrons_per_atom": 4.6, "centre_eV": -3.14, "lower_mark_eV": -6.4, "upper_mark_eV": -0.6}, "N 2p": {"electrons_per_atom": 3.2, "centre_eV": -4.71, "lower_mark_eV": -10.1, "upper_mark_eV": -0.3}, "S 3p": {"electrons_per_atom": 3.9, "centre_eV": -2.46, "lower_mark_eV": -6.7, "upper_mark_eV": -0.2}}, "shares_within_0.3_eV_of_the_valence_band_top_percent": {"S 3p": 43, "C 2p": 24, "N 2p": 20, "O 2p": 5, "H 1s": 3, "the rest": 4}, "shares_within_0.3_eV_of_the_conduction_band_bottom_percent": {"C 2p": 57, "S 3p": 29, "O 2p": 1, "H 1s": 1, "the rest": 12}, "shares_of_the_highest_filled_state_percent": {"S 3p": 43, "C 2p": 28, "N 2p": 19, "O 2p": 3, "H 1s": 3, "the rest": 4}, "shares_of_the_lowest_empty_state_percent": {"C 2p": 64, "S 3p": 23, "O 2p": 1, "H 1s": 1, "the rest": 11}}, "structure": {"cell": {"a": 15.306, "b": 9.426, "c": 11.113, "beta": 107.65}, "sites": [["C", "8f", 0.0413, 0.1321, 0.1165], ["C", "8f", 0.1095, 0.2653, 0.9816], ["C", "8f", 0.1314, 0.4493, 0.2849], ["C", "8f", 0.1556, 0.4419, 0.7167], ["C", "8f", 0.1917, 0.4066, 0.4002], ["C", "8f", 0.1988, 0.0788, 0.1222], ["C", "8f", 0.2229, 0.0293, 0.5531], ["C", "8f", 0.2405, 0.3762, 0.7634], ["H", "8f", 0.0386, 0.2844, 0.9268], ["H", "8f", 0.066, 0.3961, 0.2482], ["H", "8f", 0.1087, 0.407, 0.6273], ["H", "8f", 0.1486, 0.2333, 0.9189], ["H", "8f", 0.1395, 0.3623, 0.031], ["H", "8f", 0.1745, 0.0622, 0.4644], ["H", "8f", 0.1714, 0.3223, 0.4524], ["H", "8f", 0.2399, 0.21, 0.2875], ["O", "8f", 0.0287, 0.202, 0.4128], ["N", "8f", 0.1129, 0.1506, 0.0714], ["S", "8f", 0.0602, 0.0155, 0.7299]], "relaxed_in": "r²SCAN+rVV10", "starting_structure": "a measured one from the Crystallography Open Database"}, "ground_state": {"method": "r²SCAN+rVV10", "program": "our DFT code", "energy_above_hull_meV_per_atom": 189, "magnetic_order": "none"}, "notes_on_the_results": {"notes": ["What a shell has below the lowest energy that is counted, as in the 2s bands of N, O and F, is left out, so its count can be short. That limit may run through a band here, so the marks and centres of N 2p may depend on it.", "The remaining notes are on the crystal's structure and ground state.", "Its volume ends 8% smaller than in the measured structure from which it began. The calculation leaves out thermal and zero-point expansion."]}, "run_times": {"this_property": ["Our DFT code, r²SCAN+rVV10 single point with density of states (76 atoms, 48 k-points, 294-point k-mesh for the density of states): 89 s on 16 vCPUs (AMD EPYC)."]}}